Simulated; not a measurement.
{"formula": "Y2VMoSi2C", "space_group": "Cm", "property": "plasma frequency and Fermi velocity", "method": {"name": "r²SCAN", "program": "The DFT code and BoltzTraP2 26.3.1", "known_error": "In our tests on 28 metals, its plasma frequencies missed the measured ones by 13% in the median and were mostly too high, most of all in the magnets Fe and FeSn, at 1.7 and 2.6 times the measured."}, "notes": ["BoltzTraP2 interpolated the bands from 466 irreducible k-points. The sums over the Fermi surface are at 300 K, without spin–orbit coupling. The plasma frequency is Drude's, unscreened. All electrons are taken to have one mean free path λ, which isn't calculated. Correlations that make electrons heavier are left out."], "values": {"plasma_frequency_eV": 2.49, "rms_fermi_velocity_1e5_m_per_s": 3.08, "resistivity_times_mean_free_path_1e-16_ohm_m2": 26.6, "lowest_plasma_frequency_eV": 2.23, "highest_plasma_frequency_eV": 2.63, "resistivity_times_mean_free_path_along_best_axis_1e-16_ohm_m2": 24.5, "resistivity_times_mean_free_path_along_worst_axis_1e-16_ohm_m2": 30.3}, "structure": {"cell": {"a": 10.912, "b": 3.79, "c": 7.108, "beta": 125.11}, "sites": [["Y", "2a", 0, 0, 0], ["Y", "2a", 0.1444, 0, 0.5844], ["V", "2a", 0.3664, 0, 0.216], ["Mo", "2a", 0.78, 0, 0.3739], ["Si", "2a", 0.4402, 0, 0.6294], ["Si", "2a", 0.7079, 0, 0.9599], ["C", "2a", 0.5672, 0, 0.2901]], "relaxed_in": "r²SCAN", "starting_structure": "a calculated one from the Open Quantum Materials Database"}, "ground_state": {"method": "r²SCAN", "program": "dft", "energy_above_hull_meV_per_atom": 18, "magnetic_order": "none"}, "notes_on_the_results": {"notes": ["The plasma frequency is 2.63 eV at 4° from c, 2.59 along b and 2.23 at 4° from the normal to the bc plane, with a root mean square of 2.49. On their own k-mesh, these sums have 0.43 states per eV and atom at the Fermi level.", "The resistivity times λ is 24.5 × 10⁻¹⁶ Ω m² at 16° from the normal to the ab plane, 25.5 along b and 30.3 at 16° from a, with a harmonic mean of 26.6."]}, "run_times": {"this_property": ["r²SCAN single point with band energies, 3 runs (7 atoms, 432 k-points): from 12 s (bands at 186 k-points) to 15 s (bands at 320 k-points) on 16 vCPUs (AMD EPYC), summing to 40 s.", "BoltzTraP2, band interpolation and Boltzmann transport, 2 runs (7 atoms, 4 bands): 3 s (186 irreducible k-points) and 4 s (466 irreducible k-points) on 4 vCPUs (AMD EPYC).", "Together these used 11 vCPU-minutes."]}}